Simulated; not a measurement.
{"formula": "ScRhO3", "space_group": "P2_1/c", "property": "elastic stiffness", "method": {"name": "r²SCAN, from the stresses under strains of about 1% with the atoms relaxed, at 0 K", "program": "dft", "known_error": "In our tests of r²SCAN on semiconductors and insulators without moments, the bulk modulus was typically 6% from the measured one (167 crystals), and the shear modulus 4%, mostly too high (57)."}, "notes": ["The constants are the independent ones, in Voigt's notation, with x along a and y in the plane of a and b.", "The first three moduli are a polycrystal's, as Hill's means of Reuss's and Voigt's bounds, and they give the sound speeds and the Debye temperature. The hydrostatic bulk modulus is a single crystal's, in the limit of zero pressure. The minimum conductivity is Cahill's estimate of what vibrations alone would carry in the same solid fully disordered, at high temperature, and isn't the crystal's.", "An elastically stable crystal can still have unstable vibrations.", "The remaining notes are on the crystal's structure and ground state.", "In our tests on compounds of Rh, Ir, Pd, Pt or Au with oxygen or a halogen, the gap in r²SCAN was typically 30 to 50% narrower than HSE06's, which may itself be too wide."], "values": {"bulk_modulus_GPa": 215, "shear_modulus_GPa": 79.0, "young_modulus_GPa": 211, "poisson_ratio": 0.34, "elastically_stable": true, "elastic_constants_GPa": {"C11": 360, "C12": 132, "C13": 184, "C22": 351, "C23": 129, "C33": 367, "C44": 64.2, "C55": 70.3, "C66": 64.1, "C15": 27.7, "C25": 20.7, "C35": 15.5, "C46": 4.8}, "density_g_per_cm3": 6.22, "hydrostatic_bulk_modulus_GPa": 211, "bulk_modulus_bounds_GPa": [211, 219], "shear_modulus_bounds_GPa": [76.2, 81.9], "universal_anisotropy_index": 0.41, "bulk_over_shear_modulus": 2.72, "young_moduli_along_x_y_z_GPa": [249, 287, 261], "linear_compressibilities_along_x_y_z_per_TPa": [1.5, 1.86, 1.38], "longitudinal_sound_speed_km_per_s": 7.17, "transverse_sound_speed_km_per_s": 3.56, "mean_sound_speed_km_per_s": 4.0, "debye_temperature_K": 545, "minimum_lattice_thermal_conductivity_W_per_m_K": 1.7}, "structure": {"cell": {"a": 7.466, "b": 7.45, "c": 10.293, "beta": 133.11}, "sites": [["Sc", "4e", 0.0639, 0.2342, 0.2891], ["Sc", "4e", 0.432, 0.7409, 0.7252], ["Rh", "2a", 0, 0, 0], ["Rh", "2b", 0.5, 0, 0], ["Rh", "2c", 0, 0, 0.5], ["Rh", "2d", 0.5, 0, 0.5], ["O", "4e", 0.0734, 0.7483, 0.9643], ["O", "4e", 0.1471, 0.5452, 0.7535], ["O", "4e", 0.2139, 0.5985, 0.2535], ["O", "4e", 0.2923, 0.1009, 0.5456], ["O", "4e", 0.3484, 0.0361, 0.1081], ["O", "4e", 0.4251, 0.25, 0.3899]], "relaxed_in": "r²SCAN", "starting_structure": "a calculated one from the Materials Project"}, "ground_state": {"method": "r²SCAN", "program": "dft", "energy_above_hull_meV_per_atom": 2, "magnetic_order": "none"}, "notes_on_the_results": {"notes": ["The remaining notes are on the crystal's structure and ground state.", "An estimate puts this formula's other structure higher. It rests on a stored DFT result in the DFT code's r²SCAN+rVV10, shifted by a fit to the scale of the DFT code's r²SCAN. Only the shift depends on a structure that a learned potential relaxed."]}, "run_times": {"this_property": ["r²SCAN relaxation in a fixed cell for the elastic constants, 9 runs (40 atoms, 48 k-points): from 16 s (1 step) to 47 s (4 steps) on 16 vCPUs (AMD EPYC), summing to 5.8 min."]}}